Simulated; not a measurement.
{"formula": "Rb3InP2", "space_group": "P-1", "property": "relaxed structure and formation energy", "method": {"name": "r²SCAN+rVV10", "program": "dft"}, "notes": ["A learned potential took the relaxation's first steps, and DFT finished it. No distortion of lower symmetry was looked for, except any that an order of spins or orbitals brings, so the crystal may be unstable against one.", "The hull is built from a list of measured and predicted phases of these elements, in the same method. Most of those were relaxed by a learned potential and then loosely by DFT, which in a few left the potential's cell as it was.", "A label such as Rb1 counts that element's sites, in the structure's order.", "The formation energy is relative to bcc Rb, fcc In and black P (measured enthalpies usually start from red P or else from white P, which lies higher)."], "caution": "Some of these results are doubtful; see the notes after them.", "values": {"formation_energy_eV_per_atom": -0.501, "energy_above_hull_meV_per_atom": 5, "cohesive_energy_eV_per_atom": 2.54, "band_gap_eV": 0.81, "gap_is_direct": true, "least_direct_gap_eV": 0.81, "density_g_per_cm3": 3.5, "volume_Å3_per_atom": 34.27, "magnetic_order": "none", "dimensions_of_bonding": 3, "is_polar": false, "nearest_neighbours_Å": {"In–P": 2.41, "Rb–P": 3.23, "Rb–Rb": 3.32}, "neighbours": {"Rb1": "6 P at 3.52 to 3.79 Å, 2 In at 3.52 and 3.62 Å and 3 Rb (1 at 3.72, 1 at 3.80 and 1 at 3.86 Å) [1 more In at 3.85 Å]", "Rb2": "4 P at 3.36 to 3.53 Å, 6 Rb at 3.67 to 4.39 Å and 2 In at 3.82 and 3.95 Å", "Rb3": "5 P at 3.40 to 4.05 Å, 2 In at 3.94 and 4.04 Å and 2 Rb at 3.96 and 4.03 Å", "Rb4": "4 P at 3.33 to 3.58 Å and 2 Rb at 3.36 and 3.51 Å [RbP₄, with angles of 77 to 123°]", "Rb5": "5 P (2 at 3.49, 2 at 3.91 and 1 at 4.03 Å), 2 In at 3.66 and 3.72 Å and 2 Rb at 3.86 and 4.03 Å", "Rb6 and Rb11": "4 P at 3.32 to 3.57 Å and 2 Rb at 3.49 to 3.76 Å [RbP₄, with angles of 80 to 142°]", "Rb7": "4 P at 3.38 to 3.69 Å, 2 Rb at 3.51 and 3.69 Å and 1 In at 3.69 Å [RbP₄, with angles of 80 to 120°]", "Rb8": "4 P at 3.23 to 3.45 Å, 5 Rb at 3.32 to 4.03 Å and 1 In at 3.81 Å", "Rb9": "5 Rb at 3.47 to 3.91 Å, 5 P at 3.59 to 3.76 Å and 2 In at 3.90 and 3.96 Å [1 more P at 4.44 Å]", "Rb10": "4 P at 3.34 to 3.74 Å, 3 In (1 at 3.73, 1 at 3.83 and 1 at 3.91 Å) and 1 Rb at 3.88 Å [1 more P at 4.42 Å]", "Rb12": "5 Rb at 3.32 to 4.14 Å, 6 P at 3.34 to 3.81 Å and 3 In (1 at 3.45, 1 at 3.52 and 1 at 3.69 Å)", "In1": "3 P (1 at 2.41, 1 at 2.52 and 1 at 2.58 Å) [distorted InP₃ trigonal plane]", "In2": "4 P (2 at 2.62 and 2 at 2.64 Å), 2 In at 3.29 and 3.49 Å and 6 Rb at 3.52 to 4.04 Å [InP₄ tetrahedron, angles 97 to 117°]", "In3": "4 P (2 at 2.63, 1 at 2.64 and 1 at 2.69 Å), 2 In at 3.29 and 3.58 Å and 7 Rb at 3.45 to 4.06 Å [InP₄ tetrahedron, angles 96 to 118°]", "In4": "3 P (1 at 2.43, 1 at 2.56 and 1 at 2.58 Å), 1 In at 3.28 Å and 4 Rb (1 at 3.66, 2 at 3.69 and 1 at 3.73 Å) [distorted InP₃ trigonal plane]", "P1, P4, P5, P7 and P8": "2 In at 2.56 to 2.69 Å (77 to 84° apart) and 7 Rb at 3.23 to 4.03 Å", "P2 and P6": "1 In at 2.41 to 2.43 Å and 7 Rb at 3.32 to 4.05 Å", "P3": "2 In at 2.52 and 2.58 Å (80° apart) and 6 Rb at 3.34 to 3.91 Å"}, "lowest_mixture_of_other_formulas": [{"formula": "Rb6InP3", "space_group": "P1", "share_of_atoms": 0.5, "formation_energy_eV_per_atom": -0.456, "structure_is_by_analogy": true}, {"formula": "RbInP", "space_group": "C2/m", "share_of_atoms": 0.35, "formation_energy_eV_per_atom": -0.534, "structure_is_by_analogy": true}, {"formula": "Rb5P4", "space_group": "C2/m", "share_of_atoms": 0.15, "formation_energy_eV_per_atom": -0.521, "structure_is_by_analogy": true}], "energy_above_that_mixture_meV_per_atom": -8}, "structure": {"cell": {"a": 9.358, "b": 12.437, "c": 15.808, "alpha": 97.32, "beta": 106.85, "gamma": 106.39}, "sites": [["Rb", "2i", 0.0209, 0.0976, 0.1964], ["Rb", "2i", 0.0206, 0.2654, 0.82], ["Rb", "2i", 0.0786, 0.3938, 0.0918], ["Rb", "2i", 0.1474, 0.5871, 0.4746], ["Rb", "2i", 0.1628, 0.0782, 0.6541], ["Rb", "2i", 0.2149, 0.5856, 0.756], ["Rb", "2i", 0.3171, 0.8798, 0.4819], ["Rb", "2i", 0.3317, 0.7449, 0.119], ["Rb", "2i", 0.3845, 0.8781, 0.9143], ["Rb", "2i", 0.3971, 0.3964, 0.3562], ["Rb", "2i", 0.4171, 0.0628, 0.2513], ["Rb", "2i", 0.4637, 0.4226, 0.8053], ["In", "2i", 0.0762, 0.2314, 0.4422], ["In", "2i", 0.1746, 0.1083, 0.0113], ["In", "2i", 0.4229, 0.3545, 0.0085], ["In", "2i", 0.4384, 0.2827, 0.5788], ["P", "2i", 0.1234, 0.8994, 0.0384], ["P", "2i", 0.1885, 0.8048, 0.6602], ["P", "2i", 0.2303, 0.3778, 0.5906], ["P", "2i", 0.2765, 0.1284, 0.4316], ["P", "2i", 0.2858, 0.5112, 0.9624], ["P", "2i", 0.2937, 0.6588, 0.3129], ["P", "2i", 0.3139, 0.1547, 0.8907], ["P", "2i", 0.3737, 0.2773, 0.1485]], "relaxed_in": "r²SCAN+rVV10", "before_relaxation": {"source": "a calculated one from the Materials Project", "space_group": "P-1", "cell": {"a": 9.464, "b": 12.57, "c": 15.951, "alpha": 97.29, "beta": 107.04, "gamma": 106.27}, "sites": [["Rb", "2i", 0.0164, 0.0964, 0.1954], ["Rb", "2i", 0.0201, 0.2672, 0.8222], ["Rb", "2i", 0.0792, 0.3932, 0.0895], ["Rb", "2i", 0.1477, 0.5876, 0.4738], ["Rb", "2i", 0.1679, 0.0775, 0.6556], ["Rb", "2i", 0.2204, 0.5876, 0.7555], ["Rb", "2i", 0.3157, 0.88, 0.4794], ["Rb", "2i", 0.3364, 0.7485, 0.1194], ["Rb", "2i", 0.3879, 0.8775, 0.9147], ["Rb", "2i", 0.3942, 0.3977, 0.355], ["Rb", "2i", 0.4169, 0.0698, 0.2534], ["Rb", "2i", 0.4636, 0.4222, 0.8051], ["In", "2i", 0.0757, 0.2317, 0.4428], ["In", "2i", 0.1732, 0.1088, 0.0115], ["In", "2i", 0.4221, 0.3554, 0.0086], ["In", "2i", 0.4368, 0.2833, 0.578], ["P", "2i", 0.1245, 0.9018, 0.0389], ["P", "2i", 0.1879, 0.8046, 0.6581], ["P", "2i", 0.2319, 0.379, 0.589], ["P", "2i", 0.275, 0.1303, 0.4323], ["P", "2i", 0.2888, 0.5129, 0.9626], ["P", "2i", 0.2985, 0.6609, 0.3138], ["P", "2i", 0.3115, 0.1564, 0.8923], ["P", "2i", 0.3712, 0.2781, 0.1469]]}}, "notes_on_the_results": {"notes": ["Through their 3 P, In1 and In4 each share an edge with 1 In. Through their 4 P, In2 and In3 each share edges with 2 In. That count leaves out Rb.", "The crystal lies 5 meV per atom above another structure of this formula, one built by analogy with a form of K₃InP₂, in space group Ibam. That structure has a formation energy of −0.506 eV per atom and 34.0 Å³ per atom, and is listed with 12 atoms in its primitive cell. On its own mesh of k-points, that structure's gap is 0.9 eV in r²SCAN+rVV10 (a full calculation, which looks between those k-points, may find it up to 1 eV narrower, or closed).", "The relaxed crystal is itself among the listed phases, one from the Materials Project, and the Materials Project or the COD lists a sample in its space group.", "No moments survive from a start with parallel spins.", "The band gap is direct, at Γ. The valence bands are as high at the zone-boundary point k = (0, 0, 0.5), to within 0.01 eV. Here k is in the reciprocal axes of the conventional cell.", "At its size, the gap in r²SCAN+rVV10 is typically 20 to 40% too narrow, by our tests, and can be under half the real one."], "on_the_method": {"known_error": "On compounds with a large volume per atom in our tests, it missed measured formation enthalpies by 0.06 eV per atom and volumes by 1.7% on average. Its competing phases and elements may have used any of our builds. Put on one zero, their energies agreed within 0.13 meV per atom in nine of ten, but about one magnetic run in fifty ended in another state."}}, "run_times": {"relaxation_and_ground_state": ["The learned potential PET-MAD, first guess at the structure, which DFT may not use (48 atoms): 11 s on 4 vCPUs (AMD EPYC).", "r²SCAN+rVV10 single point, 2 runs (48 atoms): 26 s (8 k-points, spin-polarised) and 34 s (24 k-points) on 16 vCPUs (AMD EPYC).", "r²SCAN+rVV10 relaxation (48 atoms, 12 k-points, 8 steps): 61 s on 16 vCPUs (AMD EPYC).", "r²SCAN+rVV10 single point with band energies, 2 runs (48 atoms, 18 k-points): 44 s (bands at 29 k-points) and 75 s (bands at 66 k-points) on 16 vCPUs (AMD EPYC).", "Together these used 65 vCPU-minutes."]}}